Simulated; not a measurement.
{"formula": "HgCdI4", "space_group": "P-4m2", "property": "relaxed structure and formation energy", "method": {"name": "r²SCAN+rVV10", "program": "dft", "known_error": "On layered crystals in our tests, it missed measured formation enthalpies by 0.08 eV per atom and volumes by 1.9% on average. Its competing phases and elements may have used any of our builds. Put on one zero, their energies agreed within 0.13 meV per atom in nine of ten, but about one magnetic run in fifty ended in another state."}, "notes": ["A learned potential took the relaxation's first steps, and DFT finished it. No distortion of lower symmetry was looked for, except any that an order of spins or orbitals brings, so the crystal may be unstable against one.", "The values with spin–orbit coupling rest on a further run, with no atom moved. All the others leave it out.", "The hull is built from a list of measured and predicted phases of these elements, in the same method. Most of those were relaxed by a learned potential and then loosely by DFT, which in a few left the potential's cell as it was.", "A label such as I1 counts that element's sites, in the structure's order.", "The formation energy is relative to solid Hg, hcp Cd and solid I₂.", "Our list of phases has no other structure of this formula, so none was compared.", "The gap of a halide in r²SCAN+rVV10 is typically 25 to 35% too narrow, by our tests.", "With spin–orbit coupling a gap in r²SCAN+rVV10 is usually too narrow, so it needn't be nearer the real one than the gap without."], "structure": {"cell": {"a": 4.391, "c": 12.59}, "sites": [["Hg", "1a", 0, 0, 0], ["Cd", "1c", 0.5, 0.5, 0.5], ["I", "2g", 0, 0.5, 0.1405], ["I", "2g", 0, 0.5, 0.6386]], "relaxed_in": "r²SCAN+rVV10", "before_relaxation": {"source": "a calculated one from the Open Quantum Materials Database", "space_group": "P-4m2", "cell": {"a": 4.468, "c": 13.142}, "sites": [["Hg", "1a", 0, 0, 0], ["Cd", "1c", 0.5, 0.5, 0.5], ["I", "2g", 0, 0.5, 0.1356], ["I", "2g", 0, 0.5, 0.6333]]}}, "values": {"formation_energy_eV_per_atom": -0.504, "energy_above_hull_meV_per_atom": 17, "cohesive_energy_eV_per_atom": 1.82, "band_gap_eV": 1.88, "gap_is_direct": true, "least_direct_gap_eV": 1.88, "density_g_per_cm3": 5.61, "volume_Å3_per_atom": 40.45, "magnetic_order": "none", "formation_energy_with_spin_orbit_eV_per_atom": -0.497, "band_gap_with_spin_orbit_eV": 1.6, "least_direct_gap_with_spin_orbit_eV": 1.6, "dimensions_of_bonding": 2, "is_polar": false, "nearest_neighbours_Å": {"Cd–I": 2.8, "Hg–I": 2.82}, "neighbours": {"Hg": "4 I at 2.82 Å [HgI₄ tetrahedron, angles 102 to 113°]", "Cd": "4 I at 2.80 Å [CdI₄ tetrahedron, angles 103 to 113°]", "I1": "2 Hg at 2.82 Å (102° apart)", "I2": "2 Cd at 2.80 Å (103° apart)"}, "lowest_mixture_of_other_formulas": [{"formula": "CdI2", "space_group": "P6_3mc", "share_of_atoms": 0.5, "formation_energy_eV_per_atom": -0.71, "structure_is_from": "the Materials Project"}, {"formula": "HgI2", "space_group": "Cmc2_1", "share_of_atoms": 0.5, "formation_energy_eV_per_atom": -0.332, "structure_is_from": "the Materials Project"}], "energy_above_that_mixture_meV_per_atom": 17}, "notes_on_the_results": {"notes": ["Through its 4 I, Hg shares corners with 4 Hg (Hg–I–Hg 102°). Through its 4 I, Cd shares corners with 4 Cd (Cd–I–Cd 103°).", "The strongest bonds, judged by their lengths, form layers, and the shortest contact between those is I–I at 4.17 Å.", "The relaxed crystal is itself among the listed phases, one from OQMD.", "No moments survive from a start with parallel spins.", "The band gap is direct, at Γ."]}, "run_times": {"relaxation_and_ground_state": ["The learned potential PET-MAD, first guess at the structure, which DFT may not use (6 atoms): 12 s on 4 vCPUs (Intel Xeon).", "r²SCAN+rVV10 single point, 2 runs (6 atoms): 8 s (32 k-points) and 13 s (36 k-points, spin-polarised) on 4 vCPUs (Intel Xeon).", "r²SCAN+rVV10 relaxation, 2 runs (6 atoms): 22 s (144 k-points, 5 steps) and 36 s (36 k-points, 7 steps) on 4 vCPUs.", "r²SCAN+rVV10 single point with band energies, 2 runs (6 atoms, 36 k-points): 6 s (bands at 3 k-points) and 26 s (bands at 40 k-points) on 4 vCPUs.", "r²SCAN+rVV10+SOC single point with band energies (6 atoms, 32 k-points, bands at 8 k-points): 29 s on 4 vCPUs (AMD EPYC).", "r²SCAN+rVV10+SOC single point with band energies (6 atoms, 32 k-points, with a search for the band edges over many further k-points): 8 s on 16 vCPUs (Intel Xeon).", "Together these used 12 vCPU-minutes."]}}